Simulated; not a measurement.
{"step": "HF* + O* → OH* + F*", "face": "Rh(100)", "about": "Part of a network of reactions for the thermal atomic layer deposition of Rh on itself. The slab was cut from the crystal at rev-vdW-DF2's lattice (a = 3.811 Å), and is 7.6 Å thick, with its lowest 60% of atoms held. In rev-vdW-DF2 its surface energy is 14% above that of the lowest face that was tried, (111). In rev-vdW-DF2's tests of this slab with Cl, CO and an adatom, a finer k-mesh than the energies' moved an energy of adsorption by up to 0.01 eV (0.6%), a wider cell (where the site was the same) by 0.007 eV (0.4%), and more held layers by 0.02 eV (1.1%), where the percentages are of those energies' mean size.", "method": "Plane-wave PAW DFT in our DFT code. rev-vdW-DF2 made the structures and vibrations, from starts that learned potentials proposed, and r²SCAN+rVV10, optB88-vdW and RPBE are single points on those structures. optB88-vdW is close kin to rev-vdW-DF2, so their agreement shows little, and RPBE has no dispersion, so it binds large fragments too weakly. A star marks what is adsorbed. Each fragment is alone in its cell on a clean face, where a film that grows is crowded and rough. Energies are electronic, with no zero-point energy unless they say so. The slab is Rh80, with its lowest 48 atoms held, in a cell of 1.16 nm² by 25 Å, with a dipole correction. Its k-mesh is 2×2 shifted for structures and 3×3 for energies, which are extrapolated from a Gaussian smearing of 0.2 eV. Each energy had a search for lower electronic states. rev-vdW-DF2's also tested for a magnet, and the other methods have spin only where it found one. Wavenumbers are with the slab held still, so by the reduced mass the stretch of a bond to one of its atoms is too low, by up to about half where that atom is much the lighter. Reactants and products are each at their lowest found, and apart, from runs that aren't among those timed here. Atoms count as bonded within 1.22 times the sum of their covalent radii plus 0.1 Å, and hollows of different stacking aren't told apart.", "search": "The learned potential PET-MAD began 18 scans and 40 guesses with the bonds half made, and refined the lowest, which it also tried at 24 other places. Another learned potential climbed from 32 copies of the lowest tops. DFT tried 4 of the lowest paths, and a lower one may exist. Moves between sites and conformers are taken to be faster than the step. One calculator jumped between all these structures, which is the likely cause of any warning on its trajectory's energy.", "known_errors": ["Against 15 barriers of small molecules on Ru, Rh, Ir and NiAl, derived from measurements (three are those of functionals that match molecular beams, one of them RPBE), the mean absolute error was 0.41 eV (46% of the mean size) in rev-vdW-DF2, 0.50 (55%) in r²SCAN+rVV10, 0.35 (39%) in optB88-vdW and 0.16 (18%) in RPBE. On average rev-vdW-DF2 put the 7 from the gas 0.56 eV (77%) too low, the 5 splittings on the surface 0.29 eV (31%) too low and the 3 recombinations 0.28 eV (22%) too high. In rev-vdW-DF2, 29 differences between them of over 0.2 eV (0.87 on average) were 58% off, and 86% had the right sign. So rev-vdW-DF2 missed our pass mark (0.2 eV and 25%, with differences under 50% off and 85% right in sign). RPBE met it. Trends between faces are barely tested. No measured case had a halogen, a precursor or a large ligand, or was on Mo or a silicide.", "A random 162 steps were searched again on PET-MAD alone, about three times as hard and from another seed. In rev-vdW-DF2 its top was over 0.1 eV lower (about 14% of a typical barrier) in 24, and that much higher in 11. Only 10 of the lower ones were converged saddles that lead to the products, and those were at most 0.5 eV lower.", "As a test of the program alone, VASP made r²SCAN+rVV10 single points on the same structures for 1099 steps of smaller fragments without spin. Its barriers differed from our DFT code's by a mean 0.004 eV (0.6% of their mean size), and by at most 0.03."], "outcome": "The top is a saddle that was converged on DFT's forces, with a negative curvature along its mode. DFT relaxations from its two sides gave the structures before and after it. Those could stop at 0.05 eV/Å, so either may be a shelf and no true minimum. The saddle's mode hardly changes the reacting F–H or H–O distance, so it's mainly another motion, such as a turn, a slide or an approach to the slab.", "top_above_the_reactants_eV": {"rev-vdW-DF2": -0.04, "r²SCAN+rVV10": -0.05, "optB88-vdW": -0.06, "RPBE": 0.01, "range": "0.07 eV, of values near zero (0.02 eV without RPBE)"}, "reaction_energy_eV": {"rev-vdW-DF2": -0.48, "r²SCAN+rVV10": -0.64, "optB88-vdW": -0.54, "RPBE": -0.36, "range": "0.28 eV, 55% of their mean size (0.16 eV without RPBE)", "signs": "agree"}, "rates": {"about": "By transition-state theory, at kT/h over the highest in free energy of the top and the two sides, with no tunnelling, diffusion or count of equivalent paths. Where two fragments meet, a constant is per site, and is to be multiplied by both coverages. The adsorbate's atoms vibrate harmonically on a rigid slab, with imaginary modes and those under 50 cm⁻¹ raised to that, which understates the entropy of what is loosely bound.", "°C": [200, 300, 400], "forward": {"rev-vdW-DF2_zero_point_change_to_the_top_eV": 0.06, "rev-vdW-DF2_prefactor_over_the_top_at_300_°C_per_s": "1.6e+11", "log10_rate_constant_per_s": {"rev-vdW-DF2": [11.2, 11.1, 11.0], "r²SCAN+rVV10": [11.2, 11.1, 11.1], "optB88-vdW": [11.4, 11.3, 11.2], "RPBE": [10.6, 10.6, 10.7], "range": [0.8, 0.7, 0.5], "range_without_RPBE": [0.2, 0.2, 0.2]}}, "backward": {"rev-vdW-DF2_zero_point_change_to_the_top_eV": -0.04, "rev-vdW-DF2_prefactor_over_the_top_at_300_°C_per_s": "1.1e+13", "log10_rate_constant_per_s": {"rev-vdW-DF2": [8.8, 9.6, 10.1], "r²SCAN+rVV10": [7.1, 8.2, 8.9], "optB88-vdW": [8.4, 9.2, 9.8], "RPBE": [9.5, 10.1, 10.6], "range": [2.4, 1.9, 1.7], "range_without_RPBE": [1.7, 1.4, 1.2]}}}, "in_rev-vdW-DF2": {"apart": {"HF*": "no bond to the slab", "O*": "O to 4 Rh", "F*": "F to 2 Rh", "OH*": "O to 2 Rh"}, "along_the_path": {"before": {"eV_against_the_top_on_the_structures_mesh": -0.1, "parting_F1–H2_Å": 0.96, "forming_H2–O3_Å": 1.67, "bonded": "O to 4 Rh"}, "top": {"eV_against_the_top_on_the_structures_mesh": 0.0, "parting_F1–H2_Å": 0.97, "forming_H2–O3_Å": 1.59, "bonded": "O to 2 Rh"}, "after": {"eV_against_the_top_on_the_structures_mesh": -0.66, "parting_F1–H2_Å": 1.71, "forming_H2–O3_Å": 0.99, "bonded": "F to 2 Rh; O to 2 Rh"}}, "at_the_top": {"bonds_to_the_slab_Å": {"O3–Rh(s)": [1.96, 1.99]}, "own_bonds_Å": {"F1–H2": 0.97}, "bader_charge_e": -0.88, "bader_charges_e": {"F1": -0.73, "H2": 0.7, "O3": -0.85}, "work_function_eV": {"clean": 5.37, "with_it": 5.63}, "d_band_centre_of_the_bonded_atoms_when_clean_eV": -1.69, "largest_move_of_a_slab_atom_Å": 0.09, "wavenumbers_cm-1": "102i 49 93 190 352 487 735 831 3046", "structure_Å": "F1 0.00 0.00 2.58; H2 0.52 -0.78 2.29; O3 1.10 -1.81 1.24; Rh(s) -0.31 -2.60 0.07; Rh(s) 2.45 -2.63 0.07"}}, "notes": ["In rev-vdW-DF2, r²SCAN+rVV10, optB88-vdW the top lies below the reactants or the products, so the barrier is only the rise to the higher of those."], "notes_on_the_results": {"doubts": ["The minimum just after the top lies 0.25 eV below the products apart, so the way back from there is that much higher.", "The minimum just before the top, with the reactants side by side, lies 0.13 eV below them apart, so the barrier from there is that much higher."]}, "run_times": ["a search for a fragment's poses with the learned potential PET-MAD (82 atoms): 190 s on 16 vCPUs (Intel Xeon).", "a search for a step's saddles with the learned potential PET-MAD (83 atoms): 1,240 s on 16 vCPUs (Intel Xeon).", "rev-vdW-DF2 search for a saddle and its ends in our DFT code, with the learned potential PET-MAD choosing the steps, 2 runs (83 atoms): 1,862 to 2,416 s each on 16 vCPUs (Intel Xeon).", "rev-vdW-DF2 relaxation of a slab in our DFT code (80 atoms): 67 s on 16 vCPUs (Intel Xeon).", "rev-vdW-DF2 single point on a slab in our DFT code, with a search for lower electronic states, 3 runs (80 to 83 atoms): 36 to 524 s each on 16 vCPUs (AMD EPYC).", "r²SCAN+rVV10 single point on a slab in our DFT code, with a search for lower electronic states, 2 runs (80 to 83 atoms): 157 to 311 s each on 16 vCPUs (AMD EPYC, Intel Xeon).", "optB88-vdW single point on a slab in our DFT code, with a search for lower electronic states, 2 runs (80 to 83 atoms): 129 to 145 s each on 16 vCPUs (Intel Xeon).", "RPBE single point on a slab in our DFT code, with a search for lower electronic states, 2 runs (80 to 83 atoms): 55 to 153 s each on 16 vCPUs (AMD EPYC, Intel Xeon).", "searches for saddles and their ends with a learned potential, and not DFT (83 atoms): 29 s on one shared H100.", "rev-vdW-DF2 force constants of an adsorbate by finite differences in our DFT code (83 atoms): 523 s on 16 vCPUs (AMD EPYC)."]}